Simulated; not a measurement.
{"series": "The cleavage of D0₂₂ crystals on (1 0 1)", "what_changes": "the crystal", "about": "These values are gathered from the members' own records, and the series may have further members that aren't given here. A pair of members is compared in the methods that have both. The methods disagree on it if two put it in opposite orders, each by more than any stated margin, and it's otherwise too close to tell if one is within that margin. Signs are counted likewise. A percentage is null where the mean size is within the margin. Agreement between methods doesn't show that they're right.", "quantities": [{"quantity": "the lowest relaxed work of separation, in J/m²", "methods_and_checks": ["The work of separation is the energy to part the crystal at a cut, per unit area, and so is the sum of the two new faces' energies. The rigid one moves the two sides apart with no atom relaxed, and the traction is its slope with the opening. r²SCAN relaxed a member in VASP 6.6.1 (a patched build), and any other functional is a single point on its structures, strained to its own lattice but for HSE06 and r²SCAN+rVV10. The main method missed its check against published measurements, most of them taken from abstracts or at second hand: Griffith's toughness was off by 64% (1.3 MPa√m) at the median of 12 measured planes of metallic crystals, and too low in 9, as plastic flow adds to the real one, and the order was right in 60% of the pairs whose measurements differ by over 30%. The plane of lowest toughness was one that is seen to cleave most readily in 36 of 47 crystals."], "members": [{"member": "TiAl3", "note": "From either of two starts, a single point for PBEsol's value kept under half the moments of the state that it repeats, so it may be another magnetic state's. From either of two starts, a single point for RPBE's value kept under half the moments of the state that it repeats, so it may be another magnetic state's. r²SCAN gave the host's atoms at the faces moments of up to 0.76 μB, though the crystal isn't a magnet. It tends to overstate metals' magnetism.", "r2SCAN": 3.76, "PBEsol": 3.89, "RPBE": 3.23, "r2SCAN+rVV10": 4.11}, {"member": "VAl3", "note": "From either of two starts, a single point for PBEsol's value kept under half the moments of the state that it repeats, so it may be another magnetic state's. From either of two starts, a single point for RPBE's value kept under half the moments of the state that it repeats, so it may be another magnetic state's. r²SCAN gave the host's atoms at the faces moments of up to 1.89 μB, though the crystal isn't a magnet. It tends to overstate metals' magnetism.", "r2SCAN": 3.78, "PBEsol": 4.02, "RPBE": 3.32, "r2SCAN+rVV10": 4.16}, {"member": "NbAl3", "note": "From either of two starts, a single point for PBEsol's value kept under half the moments of the state that it repeats, so it may be another magnetic state's. From either of two starts, a single point for RPBE's value kept under half the moments of the state that it repeats, so it may be another magnetic state's. r²SCAN gave the host's atoms at the faces moments of up to 0.69 μB, though the crystal isn't a magnet. It tends to overstate metals' magnetism.", "r2SCAN": 4.18, "PBEsol": 4.27, "RPBE": 3.62, "r2SCAN+rVV10": 4.56}, {"member": "TaAl3", "note": "From either of two starts, a single point for PBEsol's value kept under half the moments of the state that it repeats, so it may be another magnetic state's. From either of two starts, a single point for RPBE's value kept under half the moments of the state that it repeats, so it may be another magnetic state's. r²SCAN gave the host's atoms at the faces moments of up to 0.19 μB, though the crystal isn't a magnet. It tends to overstate metals' magnetism.", "r2SCAN": 4.1, "PBEsol": 4.13, "RPBE": 3.47, "r2SCAN+rVV10": 4.49}], "agreement": {"margin": 0.03, "all methods": {"on_each_member's_sign": {"agree": 4, "disagree": 0}, "on_each_pair's_order": {"agree": 5, "disagree": 0, "too_close_to_tell": 1}}, "PBEsol against r2SCAN": {"on_each_member's_sign": {"agree": 4, "disagree": 0}, "on_each_pair's_order": {"agree": 5, "disagree": 0, "too_close_to_tell": 1}, "mean_difference": 0.123, "mean_absolute_difference_as_percent_of_the_mean_size": 3.1, "mean_absolute_difference_in_changes_between_members_as_percent_of_their_mean_size": 42.4}, "RPBE against r2SCAN": {"on_each_member's_sign": {"agree": 4, "disagree": 0}, "on_each_pair's_order": {"agree": 5, "disagree": 0, "too_close_to_tell": 1}, "mean_difference": -0.545, "mean_absolute_difference_as_percent_of_the_mean_size": 13.8, "mean_absolute_difference_in_changes_between_members_as_percent_of_their_mean_size": 34.2}, "r2SCAN+rVV10 against r2SCAN": {"on_each_member's_sign": {"agree": 4, "disagree": 0}, "on_each_pair's_order": {"agree": 5, "disagree": 0, "too_close_to_tell": 1}, "mean_difference": 0.375, "mean_absolute_difference_as_percent_of_the_mean_size": 9.5, "mean_absolute_difference_in_changes_between_members_as_percent_of_their_mean_size": 7.6}}}, {"quantity": "the rigid work of separation, in J/m²", "methods_and_checks": ["The work of separation is the energy to part the crystal at a cut, per unit area, and so is the sum of the two new faces' energies. The rigid one moves the two sides apart with no atom relaxed, and the traction is its slope with the opening. r²SCAN relaxed a member in VASP 6.6.1 (a patched build), and any other functional is a single point on its structures, strained to its own lattice but for HSE06 and r²SCAN+rVV10. The main method missed its check against published measurements, most of them taken from abstracts or at second hand: Griffith's toughness was off by 64% (1.3 MPa√m) at the median of 12 measured planes of metallic crystals, and too low in 9, as plastic flow adds to the real one, and the order was right in 60% of the pairs whose measurements differ by over 30%. The plane of lowest toughness was one that is seen to cleave most readily in 36 of 47 crystals."], "members": [{"member": "TiAl3", "note": "From either of two starts, a single point for PBEsol's value kept under half the moments of the state that it repeats, so it may be another magnetic state's. From either of two starts, a single point for RPBE's value kept under half the moments of the state that it repeats, so it may be another magnetic state's. r²SCAN gave the host's atoms at the faces moments of up to 0.76 μB, though the crystal isn't a magnet. It tends to overstate metals' magnetism.", "r2SCAN": 4.18, "PBEsol": 4.26, "RPBE": 3.62, "r2SCAN+rVV10": 4.52}, {"member": "VAl3", "note": "From either of two starts, a single point for PBEsol's value kept under half the moments of the state that it repeats, so it may be another magnetic state's. From either of two starts, a single point for RPBE's value kept under half the moments of the state that it repeats, so it may be another magnetic state's. r²SCAN gave the host's atoms at the faces moments of up to 1.89 μB, though the crystal isn't a magnet. It tends to overstate metals' magnetism.", "r2SCAN": 4.29, "PBEsol": 4.54, "RPBE": 3.79, "r2SCAN+rVV10": 4.65}, {"member": "NbAl3", "note": "From either of two starts, a single point for PBEsol's value kept under half the moments of the state that it repeats, so it may be another magnetic state's. From either of two starts, a single point for RPBE's value kept under half the moments of the state that it repeats, so it may be another magnetic state's. r²SCAN gave the host's atoms at the faces moments of up to 0.69 μB, though the crystal isn't a magnet. It tends to overstate metals' magnetism.", "r2SCAN": 4.7, "PBEsol": 4.77, "RPBE": 4.1, "r2SCAN+rVV10": 5.08}, {"member": "TaAl3", "note": "From either of two starts, a single point for PBEsol's value kept under half the moments of the state that it repeats, so it may be another magnetic state's. From either of two starts, a single point for RPBE's value kept under half the moments of the state that it repeats, so it may be another magnetic state's. r²SCAN gave the host's atoms at the faces moments of up to 0.19 μB, though the crystal isn't a magnet. It tends to overstate metals' magnetism.", "r2SCAN": 4.68, "PBEsol": 4.7, "RPBE": 4.01, "r2SCAN+rVV10": 5.07}], "agreement": {"margin": 0.03, "all methods": {"on_each_member's_sign": {"agree": 4, "disagree": 0}, "on_each_pair's_order": {"agree": 5, "disagree": 0, "too_close_to_tell": 1}}, "PBEsol against r2SCAN": {"on_each_member's_sign": {"agree": 4, "disagree": 0}, "on_each_pair's_order": {"agree": 5, "disagree": 0, "too_close_to_tell": 1}, "mean_difference": 0.105, "mean_absolute_difference_as_percent_of_the_mean_size": 2.4, "mean_absolute_difference_in_changes_between_members_as_percent_of_their_mean_size": 35.9}, "RPBE against r2SCAN": {"on_each_member's_sign": {"agree": 4, "disagree": 0}, "on_each_pair's_order": {"agree": 5, "disagree": 0, "too_close_to_tell": 1}, "mean_difference": -0.583, "mean_absolute_difference_as_percent_of_the_mean_size": 13.1, "mean_absolute_difference_in_changes_between_members_as_percent_of_their_mean_size": 28.2}, "r2SCAN+rVV10 against r2SCAN": {"on_each_member's_sign": {"agree": 4, "disagree": 0}, "on_each_pair's_order": {"agree": 5, "disagree": 0, "too_close_to_tell": 1}, "mean_difference": 0.368, "mean_absolute_difference_as_percent_of_the_mean_size": 8.2, "mean_absolute_difference_in_changes_between_members_as_percent_of_their_mean_size": 8.7}}}, {"quantity": "the peak of the rigid traction, in GPa", "methods_and_checks": ["The work of separation is the energy to part the crystal at a cut, per unit area, and so is the sum of the two new faces' energies. The rigid one moves the two sides apart with no atom relaxed, and the traction is its slope with the opening. r²SCAN relaxed a member in VASP 6.6.1 (a patched build), and any other functional is a single point on its structures, strained to its own lattice but for HSE06 and r²SCAN+rVV10. The main method missed its check against published measurements, most of them taken from abstracts or at second hand: Griffith's toughness was off by 64% (1.3 MPa√m) at the median of 12 measured planes of metallic crystals, and too low in 9, as plastic flow adds to the real one, and the order was right in 60% of the pairs whose measurements differ by over 30%. The plane of lowest toughness was one that is seen to cleave most readily in 36 of 47 crystals."], "members": [{"member": "TiAl3", "note": "From either of two starts, a single point for PBEsol's value kept under half the moments of the state that it repeats, so it may be another magnetic state's. From either of two starts, a single point for RPBE's value kept under half the moments of the state that it repeats, so it may be another magnetic state's. r²SCAN gave the host's atoms at the faces moments of up to 0.76 μB, though the crystal isn't a magnet. It tends to overstate metals' magnetism.", "r2SCAN": 25.2, "PBEsol": 23.9, "RPBE": 21.5, "r2SCAN+rVV10": 25.7}, {"member": "VAl3", "note": "From either of two starts, a single point for PBEsol's value kept under half the moments of the state that it repeats, so it may be another magnetic state's. From either of two starts, a single point for RPBE's value kept under half the moments of the state that it repeats, so it may be another magnetic state's. r²SCAN gave the host's atoms at the faces moments of up to 1.89 μB, though the crystal isn't a magnet. It tends to overstate metals' magnetism.", "r2SCAN": 27.5, "PBEsol": 25.6, "RPBE": 23.3, "r2SCAN+rVV10": 28.0}, {"member": "NbAl3", "note": "From either of two starts, a single point for PBEsol's value kept under half the moments of the state that it repeats, so it may be another magnetic state's. From either of two starts, a single point for RPBE's value kept under half the moments of the state that it repeats, so it may be another magnetic state's. r²SCAN gave the host's atoms at the faces moments of up to 0.69 μB, though the crystal isn't a magnet. It tends to overstate metals' magnetism.", "r2SCAN": 28.7, "PBEsol": 27.2, "RPBE": 24.6, "r2SCAN+rVV10": 29.3}, {"member": "TaAl3", "note": "From either of two starts, a single point for PBEsol's value kept under half the moments of the state that it repeats, so it may be another magnetic state's. From either of two starts, a single point for RPBE's value kept under half the moments of the state that it repeats, so it may be another magnetic state's. r²SCAN gave the host's atoms at the faces moments of up to 0.19 μB, though the crystal isn't a magnet. It tends to overstate metals' magnetism.", "r2SCAN": 28.5, "PBEsol": 26.7, "RPBE": 24.1, "r2SCAN+rVV10": 29.1}], "agreement": {"margin": 0.3, "all methods": {"on_each_member's_sign": {"agree": 4, "disagree": 0}, "on_each_pair's_order": {"agree": 5, "disagree": 0, "too_close_to_tell": 1}}, "PBEsol against r2SCAN": {"on_each_member's_sign": {"agree": 4, "disagree": 0}, "on_each_pair's_order": {"agree": 5, "disagree": 0, "too_close_to_tell": 1}, "mean_difference": -1.62, "mean_absolute_difference_as_percent_of_the_mean_size": 5.9, "mean_absolute_difference_in_changes_between_members_as_percent_of_their_mean_size": 18.3}, "RPBE against r2SCAN": {"on_each_member's_sign": {"agree": 4, "disagree": 0}, "on_each_pair's_order": {"agree": 5, "disagree": 0, "too_close_to_tell": 1}, "mean_difference": -4.1, "mean_absolute_difference_as_percent_of_the_mean_size": 14.9, "mean_absolute_difference_in_changes_between_members_as_percent_of_their_mean_size": 19.1}, "r2SCAN+rVV10 against r2SCAN": {"on_each_member's_sign": {"agree": 4, "disagree": 0}, "on_each_pair's_order": {"agree": 5, "disagree": 0, "too_close_to_tell": 1}, "mean_difference": 0.55, "mean_absolute_difference_as_percent_of_the_mean_size": 2.0, "mean_absolute_difference_in_changes_between_members_as_percent_of_their_mean_size": 3.5}}}, {"quantity": "Griffith's toughness at its least, in MPa√m", "methods_and_checks": ["The work of separation is the energy to part the crystal at a cut, per unit area, and so is the sum of the two new faces' energies. The rigid one moves the two sides apart with no atom relaxed, and the traction is its slope with the opening. r²SCAN relaxed a member in VASP 6.6.1 (a patched build), and any other functional is a single point on its structures, strained to its own lattice but for HSE06 and r²SCAN+rVV10. The main method missed its check against published measurements, most of them taken from abstracts or at second hand: Griffith's toughness was off by 64% (1.3 MPa√m) at the median of 12 measured planes of metallic crystals, and too low in 9, as plastic flow adds to the real one, and the order was right in 60% of the pairs whose measurements differ by over 30%. The plane of lowest toughness was one that is seen to cleave most readily in 36 of 47 crystals."], "members": [{"member": "TiAl3", "note": "From either of two starts, a single point for PBEsol's value kept under half the moments of the state that it repeats, so it may be another magnetic state's. From either of two starts, a single point for RPBE's value kept under half the moments of the state that it repeats, so it may be another magnetic state's. r²SCAN gave the host's atoms at the faces moments of up to 0.76 μB, though the crystal isn't a magnet. It tends to overstate metals' magnetism.", "r2SCAN": 0.91}, {"member": "VAl3", "note": "From either of two starts, a single point for PBEsol's value kept under half the moments of the state that it repeats, so it may be another magnetic state's. From either of two starts, a single point for RPBE's value kept under half the moments of the state that it repeats, so it may be another magnetic state's. r²SCAN gave the host's atoms at the faces moments of up to 1.89 μB, though the crystal isn't a magnet. It tends to overstate metals' magnetism.", "r2SCAN": 0.98}, {"member": "NbAl3", "note": "From either of two starts, a single point for PBEsol's value kept under half the moments of the state that it repeats, so it may be another magnetic state's. From either of two starts, a single point for RPBE's value kept under half the moments of the state that it repeats, so it may be another magnetic state's. r²SCAN gave the host's atoms at the faces moments of up to 0.69 μB, though the crystal isn't a magnet. It tends to overstate metals' magnetism.", "r2SCAN": 1.06}, {"member": "TaAl3", "note": "From either of two starts, a single point for PBEsol's value kept under half the moments of the state that it repeats, so it may be another magnetic state's. From either of two starts, a single point for RPBE's value kept under half the moments of the state that it repeats, so it may be another magnetic state's. r²SCAN gave the host's atoms at the faces moments of up to 0.19 μB, though the crystal isn't a magnet. It tends to overstate metals' magnetism.", "r2SCAN": 1.06}]}]}